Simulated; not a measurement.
{"material": "amorphous In₃₈Sn₃₆Al₁₈Hf₈ oxide", "nominal_atomic_percent": {"Al": 6.62, "Hf": 2.94, "In": 13.97, "O": 63.24, "Sn": 13.24}, "how_its_cells_were_made": "The learned potential PET-MAD-S 1.6 cooled 6 melts of about 99 atoms (starting temperature 3700 to 4100 K) at 80 to 91 K/ps, with its pressure corrected to DFT's, to 45% of their starting temperature, and then to 300 K in a few ps. VASP, in r²SCAN+rVV10 without spin, then relaxed each glass's atoms and volume at 0 K. Springs kept the hot anions from pairing. So fast a quench leaves more disorder than a real glass has, and the composition may really crystallise or unmix.", "cell": "Number 5 of 6. One cell's values scatter about the glass's.", "atoms_in_the_cell": {"Al": 6, "Hf": 3, "In": 14, "O": 62, "Sn": 13}, "structure": {"method": "A learned potential's quench, last relaxed in r²SCAN+rVV10 by our DFT code.", "cubic_cell_side_angstrom": 10.671, "positions_angstrom": {"Al": [[2.88, 9.29, 9.25], [2.93, 4.48, 0.43], [3.17, 6.78, 7.09], [6.3, 6.67, 7.51], [7.55, 10.58, 3.0], [7.95, 4.37, 3.32]], "Hf": [[0.24, 0.43, 9.17], [7.5, 5.01, 9.79], [1.61, 1.82, 6.34]], "In": [[2.17, 7.22, 2.25], [7.54, 1.7, 9.03], [5.85, 2.55, 1.46], [9.35, 1.79, 1.38], [2.54, 1.7, 1.41], [8.28, 8.91, 9.26], [8.08, 7.68, 4.85], [0.8, 7.32, 9.62], [4.85, 7.2, 10.26], [4.61, 7.41, 4.52], [0.59, 8.73, 6.49], [10.67, 3.87, 9.42], [9.41, 6.26, 7.31], [4.19, 3.89, 3.88]], "O": [[8.69, 4.2, 8.12], [3.22, 6.19, 0.55], [4.81, 6.72, 6.47], [8.0, 3.66, 4.95], [9.28, 5.04, 0.03], [9.44, 0.11, 2.64], [5.02, 1.96, 3.81], [2.22, 3.32, 4.93], [2.83, 5.07, 7.06], [8.61, 5.98, 2.76], [6.29, 4.02, 2.87], [0.45, 5.65, 8.53], [3.15, 2.3, 7.47], [9.63, 10.22, 10.62], [1.99, 1.35, 10.06], [5.79, 10.1, 3.21], [8.18, 8.79, 2.94], [0.88, 9.13, 2.65], [7.68, 0.84, 4.51], [3.58, 3.68, 9.67], [9.27, 0.07, 8.02], [5.23, 3.81, 5.83], [2.78, 7.66, 8.55], [10.09, 8.16, 8.23], [7.34, 1.09, 1.67], [10.51, 4.79, 5.91], [9.29, 3.58, 2.44], [9.95, 7.35, 5.59], [4.58, 1.06, 0.48], [7.42, 9.31, 6.29], [7.5, 6.29, 6.28], [0.41, 7.13, 1.01], [3.26, 0.16, 2.61], [0.74, 1.66, 2.31], [7.86, 1.92, 6.88], [9.69, 2.06, 10.02], [1.16, 4.21, 0.59], [8.62, 7.86, 0.49], [3.59, 8.89, 0.11], [6.42, 6.97, 3.68], [2.2, 0.45, 4.91], [6.05, 8.58, 0.82], [5.67, 5.31, 8.56], [10.19, 9.85, 5.08], [1.24, 9.42, 9.8], [1.99, 7.25, 5.86], [6.37, 5.95, 0.53], [0.27, 2.52, 7.77], [5.33, 0.8, 6.12], [4.36, 9.2, 5.66], [7.06, 3.16, 10.49], [5.55, 2.36, 8.42], [5.62, 8.1, 8.42], [0.92, 5.75, 3.22], [3.82, 8.25, 2.8], [3.35, 5.76, 4.03], [7.78, 6.82, 8.77], [3.67, 3.47, 1.74], [3.95, 10.41, 8.44], [1.25, 10.63, 7.38], [10.3, 1.7, 5.4], [6.81, 10.42, 8.91]], "Sn": [[9.89, 8.99, 1.54], [5.61, 9.82, 7.3], [4.4, 3.96, 7.67], [4.24, 0.15, 4.45], [1.61, 5.27, 5.13], [0.56, 0.22, 3.68], [3.88, 1.6, 9.26], [6.47, 2.3, 5.33], [7.2, 7.26, 1.85], [9.39, 3.26, 6.41], [4.62, 9.75, 1.57], [10.32, 5.22, 1.74], [8.78, 0.18, 6.09]]}}, "density": {"method": "The volume that VASP's r²SCAN+rVV10 gave after the learned potential's quench.", "known_error": "It was 4% from the measured density (root mean square) in 45 oxide glasses and dense films.", "g_per_cm3": 6.61}, "thermal_conductivity": {"method": "Calculated by the harmonic theory of Allen and Feldman, in r²SCAN+rVV10 without spin, by our plane-wave PAW DFT code. That relaxed the cell's atoms again at its volume, to 0.003 eV/Å, and found its force constants by perturbation theory, at 500 eV and Γ. They were interpolated to 4×4×4 wavevectors, with the long-ranged forces of the Born charges. A mode's diffusivity sums its couplings to the others by the heat flux, and we gave that sum's delta function a Gaussian's standard deviation of 1.2 meV, which is four spacings of the lower half of the modes. The modes have Bose–Einstein statistics, and the structure is frozen at every temperature. Anharmonicity, the long free paths of sound waves, any electrons' heat and a film's interfaces are left out.", "known_error": "It usually reads low, and it failed its check on films. For about 55 bulk oxide glasses at room temperature, it gave a median 0.8 of the measured value, and 0.65 to 1.1 for eight in ten. About a quarter of those were measured as diffusivities, which we multiplied by our own heat capacities. For 19 oxide and nitride films the median was 0.8 too, but that range was 0.5 to 1.6, and it predicted the changes between one laboratory's films no better than assuming none. In–Zn and In–Ga–Zn oxides read 0.45 to 0.75, and no oxide of Hf or Zr could be checked. Other temperatures are nearly unchecked, and the cold values can be much lower still, as Si₃N₄'s was at 100 K.", "at_300_k_w_per_m_k": 0.788, "along_x_y_and_z_at_300_k_w_per_m_k": [0.809, 0.776, 0.778], "by_temperature_w_per_m_k": {"100 K": 0.407, "150 K": 0.553, "200 K": 0.659, "250 K": 0.735, "300 K": 0.788, "400 K": 0.853, "500 K": 0.89, "600 K": 0.911}}, "dielectric_response": {"method": "Perturbation theory in r²SCAN+rVV10 by our DFT code, on a shifted 2×2×2 mesh, with the ions' part from the harmonic modes at Γ. One soft mode can dominate that part in a cell.", "known_error": "These weren't themselves checked against measurements. In 356 oxide cells both constants were a median 2% above those of a method in VASP, whose static constant erred by about 25% against measured oxides. That one was 1.6 to 1.8 times too high for five of nine films with much La or Zr, and only 0.4 to 0.6 of the four highest measured constants, those of Nb₂O₅, SrTa₂O₆, LaLuO₃ and a bismuth borate.", "electronic_dielectric_constant": 4.13, "static_dielectric_constant": 14.6, "mean_born_charges_e": {"Al": 2.82, "Hf": 5.06, "In": 3.32, "O": -2.13, "Sn": 4.13}}, "run_times": ["r²SCAN+rVV10 relaxation, perturbation theory with a field and Allen–Feldman sums in our DFT code (98 atoms): 630 s on 16 vCPUs (AMD EPYC)."]}